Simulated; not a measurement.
{"what": "The passage of one Mn atom through monolayer 1H-MoTe₂ with one Te vacancy in the upper face.", "series": ["Metals through monolayer 1H-MoTe₂ with one Te vacancy in the upper face (the metal changes)", "Mn through openings in monolayer 1H-MoTe₂ (the opening changes)", "Mn through sheets with one chalcogen vacancy in the upper face (the sheet changes)"], "method": "Plane-wave PAW DFT in our DFT code, with a smooth cutoff about 480 eV, Gaussian smearing of 0.01 eV, a dipole correction and a search for lower electronic states at each minimum and top. Structures, and every value that names no other method, are from r²SCAN+rVV10 on Γ alone, at its own lattice constant. The values of HSE06+rVV10, rev-vdW-DF2, RPBE are single points at those structures, and not their own minima or saddles. HSE06's rVV10 has our DFT code's own fitted damping. RPBE has no dispersion. Each value under energies includes the change that r²SCAN+rVV10 gave on a Γ-centred 3×3 k-mesh. The periodic cell is neutral, with one guest, and the sheet free-standing, with no substrate, metal film or field. Energies are static, with no zero-point or thermal terms, and with collinear spin and no spin–orbit coupling.", "search": "The learned potential PET-MAD-S 1.6 proposed the structures: it dropped the atom on up to ten spots of each face (or of one, where they're alike) and put it at 16 random places in the sheet, all within 2.6 Å of the defect's middle, and relaxed 12 ways through, of which 1 had its minima relaxed in DFT. The minima and tops given here were then relaxed in r²SCAN+rVV10, with every atom free and the cell fixed, the tops by a climbing elastic band. The atom was also dropped into the widest channel, and straight over the potential's best landing, in r²SCAN+rVV10 itself. The path is the lowest over all those hops, which may be joined through copies by symmetry. Hops that looked far lower than the highest weren't climbed. No path was tried on which the atom stays behind in place of one of the sheet's, so a lower route may exist.", "lab_check": "The barriers are unchecked, as we found no measured one for a metal's passage through a known opening. Against related measurements, mostly on supported sheets or bulk crystals, r²SCAN+rVV10 missed two of our marks. Taking a top under the free atom's energy plus 0.3 eV as passable, it gave 4 of 5 reported outcomes (3 of them inferred with DFT's help), but not the only one that was blocked, Au at bilayer silica. For K on graphene it gave a binding 46% (0.46 eV) stronger, and a height just over 7% lower, than those on graphite, against marks of 25% and 7%. It met our marks on 6 bond lengths in graphene's holes (1.2% off on average; 4 are EXAFS fits of N-doped carbon powders) and on adatoms' sites and magnetism (5 of 6 right, but not Co's site).", "known_errors": "The search can miss a lower path or minimum. A second one, with other random starts and twice the effort, moved 5 of 58 random cases' barriers by over 0.1 eV: one down by 0.4 eV (53%), and four up by 8 to 14%. Another learned potential led DFT to a barrier over 0.1 eV lower in 2 of 27 (by 4 to 5%), and to such a deeper minimum in 1 of 28 (by 7% of its binding). Cells about twice as large moved 10 barriers by 0.05 eV on average (1.5% of their mean, but 45% of the smallest), and their binding energies by up to 7%, though the cases that depend most on the k-mesh weren't among them. In 4 cases VASP, on the same structures, differed by up to 0.02 eV in the barrier (at most 8%) and up to 0.13 eV in the binding energy (29% of that one).", "definitions": "A minimum counts if the guest has pulled none of the sheet's atoms from its place and lies within 3.4 Å of the defect's axis, or else only where no other was found. A landing is the lowest such one that an atom dropped from that side relaxed into, which can lie within the sheet, or at which the proposed paths stopped at over 2.3 Å from the middle on that side, if the way from there has the same top. A barrier is the path's top over that landing, so it leaves out the energy to get away again afterwards. The binding energy is the free atom's and the empty sheet's, less that of the deepest minimum that counts, which needn't lie on the path. A height is over the sheet's middle plane, as that lies about the atom. The solid metal is Mn started in its antiferromagnetic γ form, which in r²SCAN+rVV10 slides to bcc.", "doubts": ["Some of these results are doubtful; see the notes after them."], "empty_sheet": {"cell": "Mo21Te41", "unstrained_lattice_constant_A": 3.54, "faces_are_alike": false, "widest_straight_channel_radius_to_the_nuclei_A": 1.93, "cell_moment_muB": {"r²SCAN+rVV10": 0.0, "HSE06+rVV10": 0.0, "rev-vdW-DF2": 0.0, "RPBE": 0.0}, "highest_filled_and_lowest_empty_level_from_the_upper_vacuum_eV": {"r²SCAN+rVV10": [-5.1, -4.12], "HSE06+rVV10": [-5.35, -3.97]}, "about": "This is the lowest form that was found from starts near the plain cut. One whose atoms have hopped to other sites could be lower.", "largest_move_as_the_opening_relaxed_A": 0.22}, "free_atom_moment_muB": {"r²SCAN+rVV10": 5.0, "HSE06+rVV10": 5.0, "rev-vdW-DF2": 5.0, "RPBE": 5.0}, "outcome": "In r²SCAN+rVV10 the cell's moment is 3 μB at the upper landing and 1 at the top, so the barrier assumes that the spin changes freely on the way. In r²SCAN+rVV10 the opening holds the atom 2.9 eV more tightly than the perfect sheet does, so getting away costs more than passing.", "energies": {"barrier_from_above_eV": {"r²SCAN+rVV10": 1.73, "HSE06+rVV10": 1.79, "rev-vdW-DF2": 1.38, "RPBE": 1.67}, "barrier_from_below_eV": {"r²SCAN+rVV10": 1.73, "HSE06+rVV10": 1.79, "rev-vdW-DF2": 1.38, "RPBE": 1.67}, "binding_energy_eV": {"r²SCAN+rVV10": 3.77, "HSE06+rVV10": 3.72, "rev-vdW-DF2": 3.61, "RPBE": 3.06}, "top_over_the_free_atom_eV": {"r²SCAN+rVV10": -2.04, "HSE06+rVV10": -1.93, "rev-vdW-DF2": -2.23, "RPBE": -1.39}, "deepest_minimum_over_the_solid_metal_eV": {"r²SCAN+rVV10": -0.32}, "top_over_the_solid_metal_eV": {"r²SCAN+rVV10": 1.41}, "deepest_minimum_over_an_adatom_on_the_perfect_sheet_eV": {"r²SCAN+rVV10": -2.92, "HSE06+rVV10": -3.01, "rev-vdW-DF2": -3.04, "RPBE": -2.89}, "top_over_an_adatom_on_the_perfect_sheet_eV": {"r²SCAN+rVV10": -1.19, "HSE06+rVV10": -1.22, "rev-vdW-DF2": -1.66, "RPBE": -1.22}}, "agreement": {"barrier_from_above": "The 4 functionals span 0.41 eV (24% of r²SCAN+rVV10's value), and agree on the sign.", "binding_energy": "The 4 functionals span 0.71 eV (19% of r²SCAN+rVV10's value), and agree on the sign.", "top_over_the_free_atom": "The 4 functionals span 0.84 eV (41% of r²SCAN+rVV10's value), and agree on the sign."}, "rates": {"about": "log₁₀ of the passages a second of an atom at the upper landing, by Arrhenius's law with an assumed, and not calculated, attempt frequency of 10¹³ per second. It leaves out getting away on the far side, and the atom's leaving by easier ways.", "at_100_C": {"r²SCAN+rVV10": -10.4, "HSE06+rVV10": -11.2, "rev-vdW-DF2": -5.6, "RPBE": -9.6, "spread_in_decades": 5.5}, "at_400_C": {"r²SCAN+rVV10": 0.0, "HSE06+rVV10": -0.4, "rev-vdW-DF2": 2.7, "RPBE": 0.5, "spread_in_decades": 3.1}}, "landing_from_above": {"height_A": 1.7, "nearest_neighbours_A": {"Mo": [2.66, 2.66, 2.66]}, "guest_hirshfeld_moment_muB": 4.11, "guest_bader_charge_e": 0.49, "largest_move_of_a_sheet_atom_A": 0.17, "cell_moment_muB": {"r²SCAN+rVV10": 3.0, "HSE06+rVV10": 3.0, "rev-vdW-DF2": 3.0, "RPBE": 3.0}, "highest_filled_and_lowest_empty_level_from_the_upper_vacuum_eV": {"r²SCAN+rVV10": [-4.97, -3.96], "HSE06+rVV10": [-5.21, -3.84]}}, "landing_from_below": {"height_A": -1.67, "nearest_neighbours_A": {"Mo": [2.66, 2.66, 2.66]}, "guest_hirshfeld_moment_muB": 4.11, "guest_bader_charge_e": 0.49, "largest_move_of_a_sheet_atom_A": 3.84, "cell_moment_muB": {"r²SCAN+rVV10": 3.0, "HSE06+rVV10": 3.0, "rev-vdW-DF2": 3.0, "RPBE": 3.0}, "highest_filled_and_lowest_empty_level_from_the_upper_vacuum_eV": {"r²SCAN+rVV10": [-5.07, -4.06], "HSE06+rVV10": [-5.32, -3.95]}}, "top_of_the_path": {"height_A": -0.2, "nearest_neighbours_A": {"Mo": [2.36, 2.5, 2.5], "Te": [2.5, 2.62, 2.62, 2.82, 2.83]}, "guest_hirshfeld_moment_muB": 2.78, "guest_bader_charge_e": 0.45, "largest_move_of_a_sheet_atom_A": 2.58, "cell_moment_muB": {"r²SCAN+rVV10": 1.0, "HSE06+rVV10": 1.0, "rev-vdW-DF2": 1.0, "RPBE": 1.0}, "highest_filled_and_lowest_empty_level_from_the_upper_vacuum_eV": {"r²SCAN+rVV10": [-4.53, -4.19], "HSE06+rVV10": [-5.02, -4.3]}, "energy_of_bending_the_sheet_alone_eV": 1.82}, "path": {"about": "From above to below, in r²SCAN+rVV10, without the finer mesh. Energies count from the landing from above, and the images' include the smearing's entropy.", "steps": [{"minimum_eV": 0.0, "height_A": 1.7, "nearest_neighbours_A": {"Mo": [2.66, 2.66, 2.66]}}, {"hop": "climbed", "top_eV": 1.07, "images_height_A": [1.7, 1.48, 1.16, 0.68, 0.24], "images_eV": [0.0, 0.19, 0.79, 1.07, 1.01], "images_cell_moment_muB": [3.0, 3.0, 3.0, 1.0, 1.0]}, {"minimum_eV": 1.01, "height_A": 0.24, "nearest_neighbours_A": {"Mo": [2.41, 2.41, 2.51], "Te": [2.64, 2.64, 2.65, 2.94, 2.94]}}, {"hop": "climbed", "top_eV": 1.7, "images_height_A": [0.24, 0.15, -0.05, -0.2, -0.2, -0.2, -0.41, -1.01, -1.44, -1.67], "images_eV": [1.01, 1.17, 1.7, 1.7, 1.17, 1.09, 1.03, 0.94, 0.26, 0.0], "images_cell_moment_muB": [1.0, 1.0, 1.0, 1.0, 1.0, 1.0, 1.0, 3.0, 3.0, 3.0]}, {"minimum_eV": 0.0, "height_A": -1.67, "nearest_neighbours_A": {"Mo": [2.66, 2.66, 2.66]}}], "crosses_this_far_from_the_axis_A": 2.2}, "structures": {"about": "Cartesian positions in Å, from r²SCAN+rVV10, of the guest and of 24 of the sheet's atoms about its way.", "cell": [[15.928, 3.065, 0.0], [-10.619, 12.261, 0.0], [0.0, 0.0, 18.0]], "empty": ["Mo -1.62 0.94 -0.09", "Te 0.00 0.00 -2.02", "Te -1.71 2.95 1.76", "Te -1.78 3.03 -1.82", "Mo 3.49 -2.02 -0.03", "Mo 1.62 0.93 -0.09", "Te 3.41 0.00 1.76", "Te 3.51 0.03 -1.82", "Mo 0.00 4.03 -0.03", "Te 1.71 2.94 1.76", "Te 1.78 3.02 -1.81", "Te -5.26 -3.04 1.79", "Te -5.30 -3.06 -1.78", "Mo -1.76 -5.09 0.01", "Mo -3.49 -2.02 -0.03", "Te -1.70 -2.95 1.76", "Te -1.73 -3.06 -1.82", "Mo -5.28 1.03 0.02", "Te -3.40 0.01 1.76", "Te -3.51 0.03 -1.81", "Mo 1.75 -5.08 0.02", "Mo -0.01 -1.87 -0.09", "Te 1.69 -2.94 1.76", "Te 1.72 -3.06 -1.81"], "landing_from_above": ["Mn 0.00 0.00 1.61", "Mo -1.76 1.02 -0.10", "Te 0.00 0.00 -1.88", "Te -1.72 2.99 1.78", "Te -1.77 3.09 -1.85", "Mo 3.51 -2.03 -0.02", "Mo 1.76 1.02 -0.10", "Te 3.45 -0.01 1.78", "Te 3.56 -0.01 -1.85", "Mo 0.00 4.05 -0.02", "Te 1.72 2.99 1.78", "Te 1.78 3.08 -1.85", "Te -5.29 -3.05 1.78", "Te -5.32 -3.07 -1.77", "Mo -1.78 -5.07 0.01", "Mo -3.51 -2.02 -0.02", "Te -1.73 -2.98 1.78", "Te -1.78 -3.08 -1.85", "Mo -5.29 1.00 0.01", "Te -3.45 0.00 1.78", "Te -3.56 0.00 -1.85", "Mo 1.78 -5.08 0.01", "Mo 0.00 -2.04 -0.10", "Te 1.73 -2.98 1.78", "Te 1.78 -3.08 -1.85"], "landing_from_below": ["Mn 0.00 0.00 -1.67", "Mo -1.76 1.02 0.04", "Te 0.00 0.00 1.82", "Te -1.77 3.09 1.79", "Te -1.72 2.99 -1.84", "Mo 3.51 -2.03 -0.04", "Mo 1.76 1.02 0.04", "Te 3.56 -0.01 1.79", "Te 3.45 -0.01 -1.84", "Mo 0.00 4.05 -0.04", "Te 1.78 3.08 1.79", "Te 1.72 2.99 -1.84", "Te -5.32 -3.07 1.71", "Te -5.29 -3.05 -1.84", "Mo -1.78 -5.07 -0.07", "Mo -3.51 -2.02 -0.04", "Te -1.78 -3.08 1.79", "Te -1.73 -2.98 -1.84", "Mo -5.29 1.00 -0.07", "Te -3.56 0.00 1.79", "Te -3.45 0.00 -1.84", "Mo 1.78 -5.08 -0.07", "Mo 0.00 -2.03 0.04", "Te 1.78 -3.08 1.79", "Te 1.73 -2.99 -1.84"], "top_of_the_path": ["Mn -1.84 -1.06 -0.26", "Mo -2.07 1.41 0.02", "Te 0.20 0.14 0.55", "Te -1.76 3.19 1.94", "Te -1.74 3.13 -1.95", "Mo 3.43 -1.96 -0.01", "Mo 2.36 1.38 0.07", "Te 3.66 -0.05 1.93", "Te 3.54 0.00 -1.90", "Mo 0.01 3.97 -0.01", "Te 1.80 3.23 1.93", "Te 1.77 3.11 -1.90", "Te -5.46 -3.17 1.80", "Te -5.49 -3.18 -1.96", "Mo -1.85 -5.12 -0.06", "Mo -3.87 -2.25 -0.10", "Te -1.87 -3.08 1.71", "Te -1.79 -3.11 -1.89", "Mo -5.38 0.95 -0.05", "Te -3.62 -0.10 1.71", "Te -3.60 -0.01 -1.89", "Mo 1.92 -5.05 -0.03", "Mo 0.20 -2.48 0.00", "Te 1.88 -3.11 1.93", "Te 1.85 -3.07 -1.95"]}, "notes_on_the_results": {"doubts": ["The highest band stopped early, with forces of up to 0.07 eV/Å, though its top had settled."]}, "run_times": ["relaxation with r²SCAN+rVV10 in our DFT code (3 atoms): 9 s on 8 vCPUs (AMD EPYC).", "starting structures, relaxed by the learned potential PET-MAD-S 1.6 (62 atoms): 33 s on 4 vCPUs (AMD EPYC).", "r²SCAN+rVV10 relaxations in our DFT code, with searches for lower electronic states, 24 runs (62 to 63 atoms): 121 to 1,670 s each on 16 vCPUs (AMD EPYC).", "a search for resting places and paths, by the learned potential PET-MAD-S 1.6 (63 atoms): 470 s on 8 vCPUs (Intel Xeon).", "r²SCAN+rVV10 climbing elastic band in our DFT code, with a search for lower electronic states at its top, 3 runs (63 atoms): 823 to 9,189 s each on 16 vCPUs (AMD EPYC, AMD EPYC 9755, Intel Xeon).", "single points in our DFT code, with searches for lower electronic states, by r²SCAN+rVV10, rev-vdW-DF2, RPBE, 5 runs (1 to 63 atoms): 38 to 1,530 s each on 16 vCPUs (AMD EPYC, Intel Xeon).", "HSE06+rVV10 single point in our DFT code, started from r²SCAN+rVV10's, with searches for lower electronic states, 3 runs (63 atoms): 58 to 95 s each on one H100.", "single points in our DFT code, with searches for lower electronic states, by r²SCAN+rVV10 (62 atoms): 915 s on 16 vCPUs (Intel Xeon).", "HSE06+rVV10 single point in our DFT code, started from r²SCAN+rVV10's, with searches for lower electronic states, 2 runs (1 to 62 atoms): 14 to 45 s each on one H200.", "r²SCAN+rVV10 relaxation of the solid metal in our DFT code (2 atoms): 13 s on 8 vCPUs (AMD EPYC)."]}